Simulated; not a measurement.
{"material": "amorphous SiO₂/largely crystalline HfO₂ with an oxide layer of 75% Ce and 25% Gd", "family": "dipole layers between amorphous silica and largely crystalline hafnia", "design": {"dopant": "Ce", "codopant": "Gd", "share": 25}, "added_cations_1e14_per_cm2": {"Ce": 5.44, "Gd": 1.81}, "method": "Learned potentials made this structure. NEP89 quenched the two films, and PET-MAD relaxed them, and then, with every mass set to 25 u, melted the middle of the stack at 5000 K, held it at 3200 K for 4.5 ps, cooled it to 1400 K in 9 ps and then to 100 K, and relaxed it. r²SCAN in VASP at 420 eV (PAW, Γ point, dipole correction) then relaxed it for up to 12 steps, towards 0.12 eV/Å. Atoms tagged 0 stayed where the potentials put them, and those tagged 2 moved as one body. A threshold shift is the vacuum step of a blank, which is the same stack with a layer of HfO₂, less this stack's. The learned potential is poor for open 4f shells, so it melted Y in place of Gd, and only the DFT relaxation tells the two apart. There Gd is trivalent, with its 4f electrons held in the core, so their levels are left out of the gap. Our DFT code has no PAW file of Eu, Gd or Yb with 4f in the core, so VASP calculated these cells. The undoped ones are our DFT code's.", "check_against_measurements": "This method missed its check: for six elements, differences between mean shifts were 0.32 V off, where 0.25 was allowed and predicting no change gives 0.44. That supports a large change's direction, and not its size. The other quantities are unchecked. No measured shift was compared for Ce. Measured with Gd alone, in other stacks: about −0.35 V from a cap of unknown dose, though +0.11 V without the gate's silicon overlayer (Caraveo-Frescas et al., Applied Physics Letters, 2012).", "limits": "There is no silicon channel, gate metal or fixed charge, and the layer was put at the interface by hand. The potentials have no explicit long-range electrostatics. PET-MAD's energies favour large dipoles more than r²SCAN's do, so it probably exaggerates differences between layers. The slab's free faces can set its gap. The melt's height is fixed by an assumed volume for each oxide, which the added thickness mostly repeats.", "note": "This is one small glass. Its step scatters from glass to glass by 0.6 to 1.2 V, depending on the layer, so only the mean of many is a prediction. A state's shares are of its weight inside VASP's PAW spheres, and another division would give other shares.", "zero_of_the_shifts": "The blank only adds HfO₂ to HfO₂, which should shift nothing, yet its vacuum step lies 0.26 ± 0.05 V from that of the stack with no layer, for an unknown cause. So the zero of these shifts is unsure by about that much, and those from the blank were mostly more negative than the measured ones.", "threshold_shift_of_all_cells_V": {"mean": -0.508, "standard_error": 0.065, "cells": 121, "mean_from_the_stack_with_no_layer": -0.233}, "r2SCAN": {"vacuum_step_hafnia_less_silica_eV": -1.123, "slab_gap_eV": 1.185, "highest_filled_state_shares": {"O": 0.93, "Si": 0.0, "Hf": 0.07, "Gd": 0.0, "Ce": 0.0}, "lowest_empty_state_shares": {"O": 0.02, "Si": 0.0, "Hf": 0.0, "Gd": 0.0, "Ce": 0.98}, "threshold_shift_V": -0.246, "largest_force_left_eV_per_angstrom": 0.143, "dopants": {"Ce": {"effective_coordination_number": 5.29, "oxygen_bond_angstrom": 2.261, "share_of_its_oxygens_on_Si": 0.55, "share_of_its_oxygens_on_Hf": 0.41}, "Gd": {"effective_coordination_number": 5.38, "oxygen_bond_angstrom": 2.322, "share_of_its_oxygens_on_Si": 0.42, "share_of_its_oxygens_on_Hf": 0.42}}, "Si_O_Si_bridges": 39, "oxygens_on_one_Si": 18, "O_O_bonds": 0}, "structure_from_the_learned_potentials": {"cell_angstrom": [10.5, 10.5, 29.0], "elements": "O O Si O O O O Si Si O O Si O O O Si O O Si Si Si O O Si O O O Si O O Si Si O O O O O Si Si O O O Si Si O O Si O O Si O O O O O O O O O Si O Si Si O O O O Si Si O O Si Hf O O O Hf Hf O O O Hf O Hf O Hf Hf O O Hf Hf O O O O Hf O O O O Hf Hf O Hf Hf O O O O O O O O O Hf Hf Hf Hf O O O O O Hf O O Hf O O O O Hf O O O Hf Hf O O O Hf O O O Gd O O Gd Ce O O O Ce O Ce Ce O O O Ce O O O O O Ce O", "tags": "10001011101011000110110111110011001110110101000100010101111001010000100011221212111121222222212221121212211211221112122212211111111212221122122111111111111111111111111", "positions_angstrom": [[7.531, 1.098, 10.222], [0.514, 7.755, 7.802], [7.578, 5.099, 5.84], [5.448, 2.96, 7.195], [9.912, 10.283, 10.754], [6.96, 9.418, 5.623], [0.677, 5.254, 11.856], [6.959, 2.317, 11.267], [3.387, 0.118, 9.311], [1.35, 4.02, 5.256], [9.266, 8.472, 12.612], [0.034, 3.964, 6.24], [9.804, 2.504, 10.57], [1.024, 9.756, 12.734], [3.249, 5.728, 5.486], [6.077, 6.374, 8.094], [7.47, 6.648, 5.267], [9.704, 6.032, 9.385], [9.313, 1.086, 10.017], [3.808, 7.034, 6.25], [4.408, 3.523, 11.047], [5.347, 2.179, 11.313], [5.039, 7.69, 5.422], [7.77, 5.697, 15.554], [1.286, 5.367, 16.107], [4.864, 10.019, 9.637], [2.924, 3.306, 11.512], [5.977, 6.053, 11.261], [6.71, 7.757, 7.527], [0.316, 5.029, 7.432], [6.482, 10.219, 9.502], [2.502, 10.387, 12.343], [4.504, 6.445, 7.624], [2.979, 3.756, 7.327], [7.666, 2.114, 12.69], [2.635, 0.264, 10.757], [7.352, 3.697, 10.544], [4.164, 3.02, 8.152], [1.53, 6.468, 11.106], [2.864, 6.986, 14.356], [4.05, 3.232, 5.004], [1.788, 6.085, 9.508], [5.555, 2.891, 5.588], [10.429, 9.084, 11.726], [9.461, 0.794, 8.434], [3.743, 1.508, 8.56], [9.966, 0.881, 6.905], [7.128, 9.143, 10.462], [0.534, 10.145, 6.592], [2.902, 4.169, 5.736], [2.411, 9.718, 8.332], [6.124, 6.195, 9.663], [6.595, 4.036, 5.076], [5.15, 4.767, 11.788], [0.008, 2.388, 6.628], [3.099, 9.57, 15.873], [7.484, 6.173, 11.877], [2.878, 6.737, 11.912], [0.7, 7.879, 10.972], [0.559, 6.25, 8.443], [9.084, 4.483, 5.675], [2.657, 5.636, 15.244], [1.488, 8.949, 7.246], [4.501, 3.857, 9.462], [8.576, 0.774, 6.095], [6.12, 1.372, 5.413], [6.996, 5.216, 7.376], [7.029, 0.372, 6.349], [3.865, 7.59, 12.973], [2.605, 8.134, 6.36], [6.599, 0.377, 7.974], [6.583, 7.89, 5.903], [1.941, 2.201, 18.44], [0.797, 3.908, 18.332], [6.448, 5.6, 23.988], [1.529, 0.352, 22.182], [4.501, 3.835, 19.915], [2.64, 9.098, 22.464], [9.72, 0.3, 15.144], [9.306, 3.85, 21.984], [5.439, 5.642, 20.063], [2.033, 5.588, 18.213], [5.354, 9.152, 20.179], [10.291, 3.719, 16.481], [4.006, 2.102, 23.953], [1.618, 9.269, 18.61], [0.054, 0.348, 23.57], [4.059, 0.352, 21.988], [9.255, 2.101, 23.944], [2.643, 2.101, 22.473], [7.89, 5.599, 22.46], [9.253, 5.604, 23.94], [6.45, 9.094, 23.989], [2.953, 2.182, 20.312], [1.197, 2.1, 23.996], [5.305, 0.346, 23.573], [4.057, 3.848, 21.989], [2.993, 0.339, 18.359], [0.574, 0.897, 19.073], [6.776, 3.847, 22.182], [4.163, 7.437, 19.911], [5.303, 7.346, 23.567], [3.095, 4.27, 14.485], [5.304, 3.847, 23.574], [7.892, 2.098, 22.466], [5.56, 7.431, 18.409], [8.963, 5.251, 16.566], [1.526, 3.849, 22.183], [6.181, 2.14, 16.199], [2.853, 9.102, 20.369], [9.304, 7.348, 21.977], [6.776, 0.348, 22.179], [8.205, 7.555, 18.226], [0.491, 6.613, 18.85], [7.119, 1.945, 18.341], [0.051, 3.849, 23.572], [6.777, 9.143, 18.685], [2.64, 5.601, 22.467], [1.196, 5.602, 23.99], [9.308, 0.353, 21.982], [8.107, 9.086, 20.346], [4.054, 7.347, 21.983], [6.449, 2.096, 23.993], [4.354, 0.444, 19.892], [8.728, 2.513, 16.979], [10.151, 3.146, 14.538], [9.394, 0.262, 19.858], [8.179, 1.88, 20.084], [6.301, 3.898, 18.27], [0.481, 9.222, 16.936], [0.118, 9.036, 19.918], [0.051, 7.349, 23.564], [6.428, 5.93, 16.53], [1.523, 7.35, 22.172], [4.006, 9.097, 23.939], [7.89, 9.098, 22.459], [6.891, 5.843, 18.639], [6.497, 9.004, 16.626], [6.774, 7.348, 22.171], [1.198, 9.096, 23.989], [9.459, 7.329, 19.831], [9.255, 9.1, 23.934], [4.005, 5.602, 23.944], [8.169, 5.766, 20.209], [1.644, 3.295, 13.128], [5.139, 7.787, 14.144], [5.788, 0.402, 18.385], [8.662, 8.989, 16.045], [8.184, 1.84, 14.741], [3.474, 3.714, 18.156], [3.698, 5.819, 16.528], [5.196, 7.356, 11.859], [5.282, 3.943, 16.056], [7.448, 9.933, 14.234], [1.365, 0.095, 15.383], [7.182, 8.441, 12.85], [5.528, 2.154, 20.022], [2.898, 5.6, 20.132], [1.38, 2.069, 16.485], [9.12, 4.778, 10.915], [8.103, 7.115, 14.848], [3.529, 9.201, 12.74], [2.896, 7.637, 18.243], [8.318, 0.005, 18.118], [2.418, 1.162, 13.362], [4.625, 8.075, 16.201], [7.182, 4.348, 14.796]]}, "structure_after_r2SCAN": {"cell_angstrom": [10.5, 10.5, 29.0], "elements": "O O Si O O O O Si Si O O Si O O O Si O O Si Si Si O O Si O O O Si O O Si Si O O O O O Si Si O O O Si Si O O Si O O Si O O O O O O O O O Si O Si Si O O O O Si Si O O Si Hf O O O Hf Hf O O O Hf O Hf O Hf Hf O O Hf Hf O O O O Hf O O O O Hf Hf O Hf Hf O O O O O O O O O Hf Hf Hf Hf O O O O O Hf O O Hf O O O O Hf O O O Hf Hf O O O Hf O O O Gd O O Gd Ce O O O Ce O Ce Ce O O O Ce O O O O O Ce O", "tags": "10001011101011000110110111110011001110110101000100010101111001010000100011221212111121222222212221121212211211221112122212211111111212221122122111111111111111111111111", "positions_angstrom": [[7.523, 1.158, 10.214], [0.514, 7.755, 7.802], [7.578, 5.099, 5.84], [5.448, 2.96, 7.195], [9.902, 10.387, 10.815], [6.96, 9.418, 5.623], [0.734, 5.396, 11.848], [6.98, 2.508, 11.097], [3.384, 0.127, 9.284], [1.35, 4.02, 5.256], [9.365, 8.667, 12.772], [0.034, 3.964, 6.24], [9.806, 2.576, 10.505], [1.137, 9.897, 12.705], [3.249, 5.728, 5.486], [6.077, 6.374, 8.094], [7.47, 6.648, 5.267], [9.752, 6.013, 9.446], [9.314, 1.14, 10.001], [3.808, 7.034, 6.25], [4.421, 3.656, 11.01], [5.383, 2.322, 11.284], [5.039, 7.69, 5.422], [7.681, 5.992, 15.301], [1.234, 5.739, 15.767], [4.869, 10.051, 9.665], [2.935, 3.463, 11.466], [6.02, 6.168, 11.227], [6.71, 7.757, 7.527], [0.316, 5.029, 7.432], [6.477, 10.269, 9.485], [2.576, 10.573, 12.258], [4.504, 6.445, 7.624], [2.979, 3.756, 7.327], [7.789, 2.571, 12.479], [2.588, 0.395, 10.674], [7.364, 3.814, 10.237], [4.164, 3.02, 8.152], [1.542, 6.602, 11.049], [2.888, 7.34, 14.142], [4.05, 3.232, 5.004], [1.814, 6.16, 9.479], [5.555, 2.891, 5.588], [10.477, 9.204, 11.773], [9.461, 0.794, 8.434], [3.743, 1.508, 8.56], [9.966, 0.881, 6.905], [7.194, 9.198, 10.399], [0.534, 10.145, 6.592], [2.902, 4.169, 5.736], [2.411, 9.718, 8.332], [6.162, 6.232, 9.646], [6.595, 4.036, 5.076], [5.178, 4.892, 11.755], [0.008, 2.388, 6.628], [3.164, 9.905, 15.562], [7.521, 6.27, 11.85], [2.93, 6.948, 11.754], [0.664, 7.991, 10.957], [0.559, 6.25, 8.443], [9.084, 4.483, 5.675], [2.662, 6.005, 15.026], [1.488, 8.949, 7.246], [4.514, 3.915, 9.42], [8.576, 0.774, 6.095], [6.12, 1.372, 5.413], [6.996, 5.216, 7.376], [7.029, 0.372, 6.349], [3.932, 7.813, 12.782], [2.605, 8.134, 6.36], [6.599, 0.377, 7.974], [6.583, 7.89, 5.903], [1.967, 2.602, 18.073], [0.836, 4.307, 18.008], [6.471, 6.03, 23.604], [1.552, 0.782, 21.798], [4.537, 4.226, 19.565], [2.663, 9.529, 22.08], [9.744, 0.649, 14.886], [9.329, 4.28, 21.6], [5.448, 6.049, 19.692], [2.022, 5.999, 17.922], [5.368, 9.562, 19.822], [10.236, 4.112, 16.215], [4.029, 2.532, 23.568], [1.646, 9.675, 18.329], [0.077, 0.779, 23.185], [4.082, 0.783, 21.604], [9.278, 2.532, 23.56], [2.666, 2.532, 22.089], [7.913, 6.029, 22.076], [9.276, 6.035, 23.556], [6.473, 9.525, 23.605], [2.965, 2.598, 19.928], [1.22, 2.53, 23.612], [5.328, 0.776, 23.189], [4.08, 4.279, 21.605], [2.989, 0.742, 17.972], [0.58, 1.3, 18.656], [6.799, 4.277, 21.797], [4.214, 7.846, 19.558], [5.326, 7.777, 23.182], [3.202, 4.634, 14.328], [5.327, 4.278, 23.19], [7.915, 2.529, 22.082], [5.621, 7.849, 18.09], [8.849, 5.593, 16.373], [1.55, 4.28, 21.799], [6.193, 2.486, 15.964], [2.888, 9.551, 20.007], [9.327, 7.779, 21.593], [6.799, 0.778, 21.795], [8.247, 7.973, 17.868], [0.506, 7.04, 18.528], [7.107, 2.336, 18.056], [0.074, 4.28, 23.188], [6.811, 9.566, 18.346], [2.663, 6.032, 22.082], [1.219, 6.032, 23.606], [9.331, 0.784, 21.597], [8.13, 9.512, 19.977], [4.077, 7.777, 21.598], [6.472, 2.526, 23.608], [4.354, 0.838, 19.527], [8.735, 2.892, 16.726], [10.046, 3.531, 14.305], [9.419, 0.688, 19.502], [8.201, 2.291, 19.754], [6.322, 4.293, 17.977], [0.519, 9.543, 16.647], [0.128, 9.469, 19.589], [0.074, 7.779, 23.18], [6.336, 6.284, 16.243], [1.546, 7.78, 21.788], [4.029, 9.528, 23.555], [7.913, 9.528, 22.074], [6.924, 6.243, 18.307], [6.562, 9.389, 16.296], [6.797, 7.779, 21.787], [1.221, 9.526, 23.605], [9.471, 7.772, 19.487], [9.278, 9.53, 23.55], [4.028, 6.032, 23.56], [8.189, 6.208, 19.851], [1.664, 3.545, 13.126], [5.225, 7.951, 13.942], [5.782, 0.788, 18.048], [8.756, 9.25, 15.739], [8.14, 2.093, 14.558], [3.548, 4.04, 17.778], [3.644, 6.203, 16.338], [5.246, 7.522, 11.684], [5.208, 4.28, 15.844], [7.447, 10.36, 13.919], [1.389, 0.439, 15.173], [7.209, 8.663, 12.678], [5.54, 2.538, 19.68], [2.923, 5.99, 19.759], [1.419, 2.532, 16.096], [9.116, 4.778, 10.995], [8.045, 7.385, 14.588], [3.678, 9.438, 12.56], [2.927, 8.061, 17.94], [8.322, 0.438, 17.789], [2.495, 1.372, 13.243], [4.659, 8.452, 15.947], [7.102, 4.648, 14.559]]}, "run_times": ["melt and quench of 2 cells with the learned potential PET-MAD, 64 runs (167 atoms): 2,707 to 6,148 s each on 4 vCPUs (AMD EPYC, Intel Xeon).", "r²SCAN relaxation in VASP, 127 runs (167 atoms): 1,610 to 22,745 s each on 16 vCPUs (AMD EPYC, Intel Xeon).", "HSE06 single point in VASP, 4 runs (167 atoms): 1,684 to 2,945 s each on 16 vCPUs (AMD EPYC, Intel Xeon).", "r²SCAN relaxation in VASP, with no result as it passed its time limit: 24,004 s on 16 vCPUs (Intel Xeon)."]}